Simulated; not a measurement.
{"formula": "Cd4ZnSe5", "space_group": "R3m", "property": "point defect", "of": {"defect": "Fe on Zn's site"}, "method": {"name": "r²SCAN+rVV10 supercell at one k-point, searched from several starting structures in PBEsol, corrected for its size, and set against HSE06's band edges", "program": "VASP 6.6.1, with our DFT code for the band edges and the permittivity, and pydefect 0.10.1 for the correction", "known_error": "Twenty-nine levels of Ti to Cu, nearly all in tetrahedral semiconductors, were 0.2 eV from measured ones on average, but both in gaps of over 3.5 eV were 0.8 too high; formation energies were 0.5 eV off for Schottky and Frenkel pairs, nearly all in halides, and a like calculation of neutral oxygen vacancies was 0.8 eV off."}, "notes": ["Charges from +2 to −2 were calculated, in a supercell of 70 atoms whose images lie 11.2 Å apart. There, at one mean-value k-point, away from Γ, VASP relaxed 26 defect structures with PBEsol, and then, with r²SCAN+rVV10, the best at each charge that the defect held. A relaxation stops, often at its first step in the second functional, once it is predicted to gain under 4 meV more in the first or 8 meV in the second, and that gain is counted. One that runs out of steps may have up to 50 meV left. The size correction (after Kumagai and Oba) uses a static permittivity of 9.7 to 10.1 by axis.", "Where Fe has a partly filled d or f shell, its levels are less sure, since r²SCAN misplaces such a shell."], "caution": "Some of these results are doubtful; see the notes after them.", "values": {"host_band_gap_eV": 1.57, "stable_charges": [1, 0], "transition_levels": [{"charges": "+1/0", "above_valence_band_eV": 0.62, "below_conduction_band_eV": 0.95}], "formation_energy_with_fermi_level_at_valence_band_top_eV": {"+1": -0.34, "0": 0.28, "-1": 2.7}, "formation_energy_with_fermi_level_in_mid_gap_eV": 0.28, "growth_for_these_energies": {"favours_the_defect": "most", "chemical_potentials_from_elements_at_0_K_eV": {"Fe": 0.0, "Zn": -0.89}, "in_equilibrium_with": ["the phases into which the crystal would decompose, in its place", "solid ZnSe from the Materials Project", "solid FeSe from the Materials Project"]}, "unpaired_electrons": {"+1": 5, "0": 4}, "capture_of_a_carrier": {"charge_before": 1, "captures": "electron", "zero_phonon_line_eV": 0.95, "relaxation_energy_eV": 0.24, "mean_phonon_energy_meV": 22, "huang_rhys_factor": 10.7, "classical_barrier_to_nonradiative_capture_eV": 0.53, "emission_peak_if_radiative_eV": 0.71, "emission_width_at_300_K_eV": 0.27}}, "structure": {"cell": {"a": 4.24, "c": 52.336}, "sites": [["Cd", "3a", 0, 0, 0], ["Cd", "3a", 0, 0, 0.1965], ["Cd", "3a", 0, 0, 0.4018], ["Cd", "3a", 0, 0, 0.5983], ["Zn", "3a", 0, 0, 0.7986], ["Se", "3a", 0, 0, 0.0503], ["Se", "3a", 0, 0, 0.2468], ["Se", "3a", 0, 0, 0.4523], ["Se", "3a", 0, 0, 0.6485], ["Se", "3a", 0, 0, 0.8452]], "relaxed_in": "r²SCAN+rVV10", "starting_structure": "a calculated one from the Alexandria database"}, "ground_state": {"method": "r²SCAN+rVV10", "program": "our DFT code", "energy_above_hull_meV_per_atom": 18, "magnetic_order": "none"}, "notes_on_the_results": {"notes": ["Aligned by the mean electrostatic potential, HSE06's valence-band top lies 0.27 eV below r²SCAN+rVV10's, and its conduction-band bottom 0.26 eV above r²SCAN+rVV10's, whose gap is 1.04 eV with the supercell's settings. Unless it is said below, a deep level stays put while those edges move, so its depth changes by that edge's shift.", "At a charge of 0, with four unpaired electrons and 94% of the atoms' spin on one Fe, it has 4 Se at 2.44 to 2.54 Å, where Zn had 4 Se at 2.44 to 2.54 Å. At a charge of +1, with five unpaired electrons and 84% of the atoms' spin on one Fe, it has 4 Se at 2.39 to 2.48 Å, where Zn had 4 Se at 2.44 to 2.54 Å.", "These energies put the crystal 18 meV per atom above its competing phases of other formulas, which is within the functional's error, so it is taken as level with them, which narrows the chemical potentials' range or fixes them.", "At a charge of +1 the defect can capture an electron from the conduction-band bottom, which frees 0.95 eV. The atoms then move, by 2.2 amu^½ Å in mass-weighted distance, and give 0.24 eV to phonons, so the emission peaks at 0.71 eV. Of that relaxation, 0.08 eV is the correction for the cell's size, mostly for the ions' polarisation beyond it. The motion and its forces are only those within the cell. By the forces that set off that motion, the phonons' mean energy is 22 meV, and so the Huang–Rhys factor is 11. That makes the band 0.17 eV wide at half its height in the cold, and 0.27 eV at 300 K. The two states' parabolas cross 0.53 eV up, which is the classical barrier to capture without light. Any error in HSE06's gap passes into these energies. Stiff modes rule the phonons' mean energy, so the Huang–Rhys factor is a lower bound. This isn't the light of a transition within Fe's own d or f shells, which wasn't calculated. In our tests in GaN, this method's emission peaks were 0.15 to 0.9 eV too low.", "With the Fermi level at the valence-band top, the formation energy is 1.54 eV at a charge of +2. By these runs that charge is never stable, and in a larger cell the defect may not keep it.", "With the Fermi level less than 0.34 eV above the valence-band top its energy is below zero, so it would form until it had pushed the Fermi level back.", "At a charge of −1, where it isn't stable, the last carriers may be the band's own, which only so small a cell holds near the defect. An electron that might trap itself beside it wasn't sought. Only the nearest neighbours are listed, so longer bonds may be left out.", "The remaining notes are on the crystal's structure and ground state.", "At its size, the gap in r²SCAN+rVV10 is typically 20 to 40% too narrow, by our tests, and can be under half the real one."]}, "run_times": {"this_property": ["Our DFT code, r²SCAN single point, 2 runs (10 atoms): 15 s (49 k-points) and 31 s (169 k-points) on 4 vCPUs (AMD EPYC).", "Our DFT code, r²SCAN single point with band energies, 2 runs (10 atoms, 49 k-points): 15 s (bands at 3 k-points) and 25 s (bands at 28 k-points) on 4 vCPUs (AMD EPYC).", "Our DFT code, HSE06 single point (10 atoms, 64 k-points): 83 s on 16 vCPUs (Intel Xeon).", "Our DFT code, r²SCAN single point with band energies (10 atoms, 100 k-points, bands at 4 k-points): 15 s on 4 vCPUs (Intel Xeon 6975P-C).", "Our DFT code, r²SCAN DFPT Γ-point phonons, permittivity and Born charges with their ground state (10 atoms, 100 k-points, 200-point k-mesh for the density and further k-points of its own for the field's response): 6.9 min on 4 vCPUs (Intel Xeon Platinum 8488C).", "pydefect, finite-size charge corrections, 26 runs: 2 to 3 s each on 4 vCPUs, summing to 57 s.", "Its runs, timed or not, include those on the perfect crystal, and any on an element, but not those behind its hull of competing phases."]}}